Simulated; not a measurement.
{"subject": "Diffusion of one W adatom on Rh(111) under 3% of biaxial compression", "series": ["Adatoms on Rh(111) under 3% of biaxial compression, in which the adatom changes", "W adatoms on Rh(111), under strain, in which the biaxial strain changes"], "substrate": "The cell has Rh₆₄ and one adatom, in 10.37 × 10.37 Å at 60°, and is 22.1 Å high. It was cut from the fcc crystal (a = 3.780 Å in PBEsol), with close-packed rows along x, and its lowest 32 atoms are held. The clean slab was relaxed in each semilocal method, also from one random shake, which found nothing lower by over 0.02 eV. No other reconstruction was tried, whatever the real face does.", "method": {"PBEsol": "Plane-wave PAW in the DFT code, with a cutoff of 420 eV (the middle of a smooth one), 3 × 3 k-points centred on Γ, Gaussian smearing of 0.15 eV extrapolated to zero, and a dipole correction. Spin is collinear, with a free moment. Each site and saddle is converged to 0.03 eV/Å on DFT's own forces, and each saddle's DFT curvature along its path is negative or nearly zero, unless a doubt says otherwise. Forces had an SCF tolerance of 1e-6 eV an atom, which is looser than the default. Each energy had the default, and the program's search for lower electronic states. In a magnetic slab that search keeps the order of the slab's moments.", "r²SCAN+rVV10": "Converged in the same way at its own lattice constant (+0.2%), with a cutoff of 450 eV. Its points began at PBEsol's, and it had no search of its own for other sites or paths.", "RPBE": "Converged in the same way at its own lattice constant (+1.9%), with a cutoff of 420 eV. Its points began at PBEsol's, and it had no search of its own for other sites or paths.", "search": "The learned potential PET-MAD-S v1.6.0 and then PET-OMAD-S v1.0.0, corrected to this case's 17 PBEsol points, proposed the structures. From 6 unlike places it found 2 sites and traced 2 paths between sites, and 4 exchanges with one surface atom, of which DFT followed the lowest if it came within about 0.6 eV of the hops. Every energy here is DFT's, but which sites a saddle joins, and the stability of each point in other directions, rest on that corrected potential. An exchange that DFT didn't follow can still end far below the adatom's lowest site.", "left_out": "The energies have no zero-point or thermal part, and no spin–orbit coupling. The cell is neutral, and the surface has no defects but those named."}, "known_errors": ["No measurement on a strained, capped, alloyed or partly covered metal was compared. Against 87 measured barriers on flat faces, mostly of metals, r²SCAN+rVV10's median error is 26% (0.08 eV), more often too high than too low, which misses our mark of 20%. Between cases that share an adatom or a substrate and differ by over 0.1 eV, it has the right order in 169 of 186 pairs, with a mean error of 47% of the mean difference. The measurements have errors too, and those of different laboratories sometimes differ severalfold. On the 67 that all three have, the median errors are 25% in r²SCAN+rVV10, 26% in PBEsol and 19% in RPBE.", "Against 26 measured adsorption energies of metal atoms, nearly all on metals, r²SCAN+rVV10's median error is 26% (0.53 eV; always guessing the measured median gives 15%), and it binds too strongly in 21. That misses our mark of 10%.", "A harder search from other starts, begun on another potential, was made for 24 random cases of this sort. It changed none of 31 barriers by over 0.03 eV, and 2 more had a value in only one of the searches. Rearranged structures are only met by chance, and it met one over 0.1 eV below the usual search's lowest in 1 of those cases. In one its lowest site was 1.6 eV (20%) higher.", "In 15 random cases on flat metals, two more layers with a finer k-mesh and more vacuum changed barriers by a mean of 0.01 eV (2% of their mean size) and at most 0.03 eV, and adsorption energies by a mean of 0.04 eV (1% or less of their mean size) and at most 0.14 eV. In 1 case the larger cell gave no barrier. In one more the two cells' lowest sites were unlike structures, 2.8 eV apart.", "In 11 random cases on flat metals, a wider cell changed barriers by a mean of 0.01 eV (3% of their mean size) and at most 0.07 eV, and adsorption energies by a mean of 0.04 eV (1% of their mean size) and at most 0.11 eV. In one more the two cells' lowest sites were unlike structures, 1.1 eV apart."], "meanings": "An adsorption energy is from the clean slab and the free atom, and is negative where the atom binds. A barrier for hopping is the highest saddle on the lowest route that was found from the adatom's lowest site to a copy of it, less that site's energy. A structure counts as rearranged, and not as a site, if an atom of the slab has left its place, or if the adatom lies over 2 Å below where it would touch the slab from above (by covalent radii).", "doubts": ["Some of these results are doubtful; see the notes after them."], "energies_eV": {"barrier for hopping, in the easiest direction": {"PBEsol": 0.369, "r²SCAN+rVV10": 0.348, "RPBE": 0.339}, "adsorption energy": {"PBEsol": -6.901, "r²SCAN+rVV10": -6.066, "RPBE": -5.643}}, "agreement_between_methods": ["The barrier for hopping spans 0.030 eV among these 3 methods, or 9% of their mean size.", "The adsorption energy spans 1.258 eV among these 3 methods, or 20% of their mean size.", "They agree on the sign of each energy that more than one of them gives."], "rates_per_second": {"about": "At 25, 100, 250 and 400 °C, for crossing one copy of that saddle from the site that its barrier counts from, by transition-state theory with no tunnelling or recrossing. Every method takes PBEsol's prefactors, which treat the adatom alone, on a held slab, as a quantum harmonic oscillator. The prefactors haven't been checked against measurements, and an error of 0.1 eV in a barrier changes a rate 49-fold at 25 °C and 5.6-fold at 400 °C.", "hopping, in the easiest direction": {"prefactor": "3.0e12, 3.0e12, 3.0e12, 3.0e12 (from vibrations of 3.2, 3.2 and 6.1 THz at the site, and 3.6 and 5.9 THz across the saddle)", "PBEsol": "1.7e6, 3.1e7, 8.3e8, 5.2e9", "r²SCAN+rVV10": "4.0e6, 6.0e7, 1.3e9, 7.4e9", "RPBE": "5.6e6, 7.9e7, 1.6e9, 8.7e9", "fastest_over_slowest": "3.2, 2.5, 1.9, 1.7"}}, "routes_in_PBEsol": {"barrier for hopping, in the easiest direction": "Routes of this height span the whole plane. On the corrected potential one of them has 2 moves, of 1.5 and 1.5 Å, and advances by (1.3, 2.2) Å."}, "sites_and_saddles_in_PBEsol": {"lowest site": {"place": "an hcp hollow (above an atom of the second layer)", "nearest_neighbours_A": "3 Rh at 2.28", "height_over_the_clean_slab's_outermost_atom_A": 1.78, "most_displaced_atom_of_the_slab": "Rh, by 0.16 Å", "adatom's_Bader_charge_e": 0.73, "adatom's_Hirshfeld_moment_muB": 0.0, "change_in_the_work_function_eV": -0.97, "atoms_around_the_adatom_A": "W 0.00 0.00 0.00; Rh 0.00 -1.59 -1.64; Rh 1.38 0.79 -1.64; Rh -1.37 0.79 -1.64; Rh -2.61 -1.51 -1.77; Rh 0.00 3.02 -1.77; Rh 2.61 -1.51 -1.77; Rh 0.00 0.00 -3.96"}, "saddle of the hop": {"energy_over_the_lowest_site_eV": 0.369, "place": "a bridge", "nearest_neighbours_A": "2 Rh at 2.26, 1 Rh at 2.58, 1 Rh at 2.66", "height_over_the_clean_slab's_outermost_atom_A": 1.75, "most_displaced_atom_of_the_slab": "Rh, by 0.41 Å", "adatom's_Bader_charge_e": 0.72, "adatom's_Hirshfeld_moment_muB": 0.0, "change_in_the_work_function_eV": -0.85, "adatom's_rough_share_of_the_motion_along_the_path": 0.8, "atoms_around_the_adatom_A": "W 0.00 0.00 0.00; Rh -0.68 -1.25 -1.76; Rh 0.74 1.21 -1.76; Rh 1.91 -1.10 -1.34; Rh -1.90 1.10 -1.50; Rh -3.26 -1.14 -1.74; Rh -0.64 3.39 -1.74; Rh 0.67 -3.41 -1.74; Rh 3.29 1.12 -1.74; Rh -0.65 0.37 -3.95"}, "other site 1": {"energy_over_the_lowest_site_eV": 0.102, "place": "an fcc hollow (above no atom of the second layer)", "nearest_neighbours_A": "3 Rh at 2.28", "height_over_the_clean_slab's_outermost_atom_A": 1.85, "most_displaced_atom_of_the_slab": "Rh, by 0.21 Å", "adatom's_Bader_charge_e": 0.73, "adatom's_Hirshfeld_moment_muB": 0.0, "change_in_the_work_function_eV": -0.95, "atoms_around_the_adatom_A": "W 0.00 0.00 0.00; Rh 0.00 1.58 -1.65; Rh 1.37 -0.79 -1.65; Rh -1.36 -0.79 -1.65; Rh 0.00 -3.02 -1.84; Rh -2.62 1.51 -1.84; Rh 2.62 1.51 -1.84"}}, "clean_surface": {"work_function_eV": {"PBEsol": 5.37, "r²SCAN+rVV10": 5.32, "RPBE": 5.04}, "top_layer's_d_band_centre_from_the_Fermi_level_eV": {"PBEsol": {"Rh": -2.06}}, "largest_Hirshfeld_moment_of_an_atom_muB": {"PBEsol": 0.0, "r²SCAN+rVV10": 0.25, "RPBE": 0.0}}, "free_atom": {"moment_muB": {"PBEsol": 6.0, "r²SCAN+rVV10": 6.0, "RPBE": 6.0}, "note": "Each is that method's lowest state, while the real atom has 4 unpaired electrons (by ASE's table)."}, "notes_on_the_results": {"doubts": ["The clean slab is magnetic in r²SCAN+rVV10 (up to 0.25 μB on an atom), but not in PBEsol and RPBE. That magnetism may be an error of the functional, which its values then carry."]}, "run_times": ["r²SCAN+rVV10 relaxation of a bulk metal in the DFT code (1 atoms): 9 s on 8 vCPUs (AMD EPYC).", "r²SCAN+rVV10 relaxation of a clean slab (64 atoms): 1,235 s on 16 vCPUs (AMD EPYC).", "PBEsol relaxation of a bulk metal in the DFT code (1 atoms): 8 s on 8 vCPUs (AMD EPYC).", "PBEsol relaxation of a clean slab, 2 runs (64 atoms): 168 to 600 s each on 16 vCPUs (Intel Xeon).", "search for sites and paths on the learned potential PET-MAD-S v1.6.0 (65 atoms): 299 s on 8 vCPUs (Intel Xeon).", "PBEsol single points that steer the search in the DFT code, 5 runs (65 atoms): 10 to 16 s each on one H100.", "search for sites and paths on the learned potential PET-OMAD-S v1.0.0, corrected to the DFT points so far, 3 runs (65 atoms): 68 to 237 s each on 8 vCPUs (AMD EPYC, Intel Xeon).", "PBEsol points that settle a minimum, and its search for lower states, in the DFT code, 2 runs (65 atoms): 33 to 59 s each on one H100.", "PBEsol points that settle a saddle, and its search for lower states, in the DFT code (65 atoms): 46 s on one H100.", "PBEsol single point of a clean slab, with the search for lower states, in the DFT code (64 atoms): 318 s on 16 vCPUs (AMD EPYC).", "PBEsol states of a free atom in the DFT code (1 atoms): 13 s on 8 vCPUs (AMD EPYC).", "PBEsol single points for the adatom's vibrations in the DFT code, 2 runs (65 atoms): 17 to 33 s each on one H100.", "r²SCAN+rVV10 single point of a clean slab, with the search for lower states, in the DFT code (64 atoms): 575 s on 16 vCPUs (Intel Xeon).", "r²SCAN+rVV10 states of a free atom in the DFT code (1 atoms): 31 s on 8 vCPUs (AMD EPYC).", "r²SCAN+rVV10 points that settle a minimum, and its search for lower states, in the DFT code, 2 runs (65 atoms): 50 to 59 s each on one H100.", "r²SCAN+rVV10 points that settle a saddle, and its search for lower states, in the DFT code (65 atoms): 61 s on one H100.", "RPBE relaxation of a bulk metal in the DFT code (1 atoms): 8 s on 8 vCPUs (AMD EPYC).", "RPBE relaxation of a clean slab, 2 runs (64 atoms): 70 to 372 s each on 16 vCPUs (AMD EPYC, Intel Xeon).", "RPBE single point of a clean slab, with the search for lower states, in the DFT code (64 atoms): 419 s on 16 vCPUs (Intel Xeon).", "RPBE states of a free atom in the DFT code (1 atoms): 13 s on 8 vCPUs (AMD EPYC).", "RPBE points that settle a minimum, and its search for lower states, in the DFT code, 2 runs (65 atoms): 28 to 44 s each on one H100.", "RPBE points that settle a saddle, and its search for lower states, in the DFT code (65 atoms): 50 s on one H100."]}